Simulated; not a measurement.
{"formula": "Rb3TiCl6", "space_group": "C2/c", "property": "band gap", "method": {"name": "HSE06, without phonons or spin–orbit coupling", "program": "dft", "known_error": "In our tests on 44 magnetic insulators of 3d metals, HSE06 missed the measured gap, mostly an edge of absorption, by 0.7 eV on average, and was usually too wide."}, "notes": ["The least direct gap is taken within one spin.", "Excitations within a partly filled d shell can absorb light far below this gap.", "Coordinates of k are in the reciprocal axes of the conventional cell.", "The remaining notes are on the crystal's structure and ground state.", "r²SCAN+U+rVV10 can choose the wrong magnetic order, or give one to a crystal that really has none.", "A U can give moments to a compound with one d electron that really has none, as it does the metal SrVO₃, and VO₂, whose ions really pair."], "caution": "The crystal's structure or ground state is in some doubt; see the notes after the results.", "structure": {"cell": {"a": 25.073, "b": 7.639, "c": 12.23, "beta": 100.02}, "sites": [["Rb", "8f", 0.0508, 0.2541, 0.9311], ["Rb", "8f", 0.1543, 0.3173, 0.6463], ["Rb", "8f", 0.1616, 0.188, 0.2975], ["Ti", "4c", 0.25, 0.25, 0], ["Ti", "4e", 0, 0.215, 0.25], ["Cl", "8f", 0.0564, 0.2194, 0.429], ["Cl", "8f", 0.0555, 0.4449, 0.1823], ["Cl", "8f", 0.0565, 0.0211, 0.6905], ["Cl", "8f", 0.1743, 0.4434, 0.9215], ["Cl", "8f", 0.1815, 0.0444, 0.034], ["Cl", "8f", 0.2498, 0.1163, 0.8166]], "relaxed_in": "r²SCAN+U+rVV10 (U = 1.4 eV on Ti)", "starting_structure": "a calculated one from the Materials Cloud three-dimensional crystals database, as copied in the data set Massive Atomic Diversity"}, "values": {"band_gap_eV": 2.84, "gap_type": "indirect, but nearly direct", "valence_top_at": "Γ", "conduction_bottom_at": "zone-boundary point k = (0.5, 0.5, −0.5)", "least_direct_gap_eV": 2.86, "least_direct_gap_at": "Γ", "sizes_of_the_largest_moments_within_atomic_spheres_μB": {"Ti": 0.83}}, "ground_state": {"method": "r²SCAN+U+rVV10", "program": "dft", "energy_above_hull_meV_per_atom": 0, "band_gap_eV": 1.84, "magnetic_order": "ferromagnetic", "kind_of_order_is_decided_in_this_method": false}, "notes_on_the_results": {"notes": ["Both edges belong to the majority spin.", "The remaining notes are on the crystal's structure and ground state.", "The magnetic order is undecided, since the lowest states are too close to rank with confidence.", "The gap depends on the order: in r²SCAN+U+rVV10 and on the same k-points, another state, with opposed spins and no net moment, has a gap that is 0.08 eV wider."]}, "run_times": {"this_property": ["HSE06 single point with band energies (40 atoms, 6 k-points, bands at 4 k-points, spin-polarised): 1.8 min on 32 vCPUs (AMD EPYC)."]}}